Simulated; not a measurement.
{"formula": "Dy2O3", "space_group": "C2/m", "property": "point defect", "of": {"defect": "O vacancy", "site": ["O", "4i", 0.0287, 0, 0.6564]}, "method": {"name": "r²SCAN supercell at one k-point, searched from several starting structures in PBEsol, corrected for its size, and set against HSE06's band edges", "program": "VASP 6.6.1, with our DFT code for the band edges and the permittivity, and pydefect 0.10.1 for the correction", "known_error": "Seven anion vacancies' levels were 0.6 eV from measured ones on average; formation energies were 0.5 eV off for Schottky and Frenkel pairs, nearly all in halides, and a like calculation of neutral oxygen vacancies was 0.8 eV off."}, "notes": ["Aligned by the mean electrostatic potential, HSE06's valence-band top lies 0.72 eV below r²SCAN's, and its conduction-band bottom 0.26 eV above r²SCAN's, whose gap is 4.58 eV with the supercell's settings. The 4f electrons of Dy are held in the core, so any band edge, level or trapping that they would bring is left out. Unless it is said below, a deep level stays put while those edges move, so its depth changes by that edge's shift.", "The remaining notes are on the crystal's structure and ground state.", "Dy is calculated as trivalent, with its 4f electrons held in the core, so their moment and levels are left out. Its PAW file is pslibrary's, regenerated with an added f projector that was set by agreement with VASP.", "The gap in r²SCAN is usually too narrow, but the 4f levels that are left out, above all Pr's and Tb's, can really lie inside a wide gap, and make the real one narrower still."], "caution": "Some of these results are doubtful; see the notes after them.", "values": {"host_band_gap_eV": 5.56, "stable_charges": [2, 1, 0, -1, -2], "transition_levels": [{"charges": "+2/+1", "above_valence_band_eV": 3.67, "below_conduction_band_eV": 1.89}, {"charges": "+1/0", "above_valence_band_eV": 4.33, "below_conduction_band_eV": 1.23}, {"charges": "0/-1", "above_valence_band_eV": 5.11, "below_conduction_band_eV": 0.45}, {"charges": "-1/-2", "above_valence_band_eV": 5.37, "below_conduction_band_eV": 0.19}], "formation_energy_with_fermi_level_at_valence_band_top_eV": {"+2": -7.35, "+1": -3.67, "0": 0.66, "-1": 5.77, "-2": 11.14}, "formation_energy_with_fermi_level_in_mid_gap_eV": -1.79, "growth_for_these_energies": {"favours_the_defect": "most", "chemical_potentials_from_elements_at_0_K_eV": {"O": -6.47}, "in_equilibrium_with": ["elemental Dy"]}, "opposite_growth": {"chemical_potentials_from_elements_at_0_K_eV": {"O": -1.1}, "in_equilibrium_with": ["O₂ gas at 1000 K and 1 bar"], "adds_to_formation_energy_eV": 5.37}, "unpaired_electrons": {"+2": 0, "+1": 1, "0": 0, "-1": 1, "-2": 0}, "capture_of_a_carrier": {"charge_before": 1, "captures": "hole", "zero_phonon_line_eV": 3.67, "relaxation_energy_eV": 1.33, "mean_phonon_energy_meV": 41, "huang_rhys_factor": 32.1, "classical_barrier_to_nonradiative_capture_eV": 1.04, "emission_peak_if_radiative_eV": 2.35, "emission_width_at_300_K_eV": 0.68}}, "structure": {"cell": {"a": 13.91, "b": 3.486, "c": 8.596, "beta": 100.07}, "sites": [["Dy", "4i", 0.135, 0, 0.487], ["Dy", "4i", 0.1907, 0, 0.1373], ["Dy", "4i", 0.4669, 0, 0.1869], ["O", "2a", 0, 0, 0], ["O", "4i", 0.0287, 0, 0.6564], ["O", "4i", 0.2941, 0, 0.3764], ["O", "4i", 0.3251, 0, 0.0299], ["O", "4i", 0.3721, 0, 0.7175]], "relaxed_in": "r²SCAN", "starting_structure": "a calculated one from the Open Quantum Materials Database"}, "ground_state": {"method": "r²SCAN", "program": "our DFT code", "energy_above_hull_meV_per_atom": 27, "magnetic_order_without_4f_moments": "none"}, "notes_on_the_results": {"notes": ["Charges from +2 to −2 were calculated, in a supercell of 75 atoms whose images lie 10.2 Å apart. There, at one mean-value k-point, away from Γ, VASP relaxed 14 defect structures with PBEsol, and then, with r²SCAN, the best at each charge that the defect held. A relaxation stops, often at its first step in the second functional, once it is predicted to gain under 4 meV more in the first or 8 meV in the second, and that gain is counted. One that runs out of steps may have up to 50 meV left. The size correction (after Kumagai and Oba) uses a static permittivity of 18 to 28 by axis. Of three sites it is on the one that is lowest at a charge of +2, by 0.26 and 0.57 eV in PBEsol. Its other charges were started only there, and on another site its levels may differ. Of the five sites that O has, only three were calculated.", "At a charge of +2, its 4 nearest Dy (at first 2.20 to 2.39 Å away) move about 0.15 Å outwards, and its nearest O (at first 2.67 Å away) moves about 0.35 Å inwards. At a charge of +1, with one unpaired electron and 78% of the atoms' spin on four Dy, its 4 nearest Dy (at first 2.20 to 2.39 Å away) move about 0.05 Å outwards, and its nearest O (at first 2.67 Å away) moves about 0.2 Å inwards. At a charge of 0, its 4 nearest Dy (at first 2.20 to 2.39 Å away) move about 0.05 Å outwards, and its nearest O (at first 2.67 Å away) moves about 0.05 Å inwards. At a charge of −1, with one unpaired electron and 43% of the atoms' spin on two Dy, its 4 nearest Dy (at first 2.20 to 2.39 Å away) move about 0.05 Å inwards, and its nearest O (at first 2.67 Å away) moves by under 0.05 Å on average. At a charge of −2, its 4 nearest Dy (at first 2.20 to 2.39 Å away) move about 0.05 Å inwards, and its nearest O (at first 2.67 Å away) moves by under 0.05 Å on average.", "At a charge of +1 the defect can capture a hole from the valence-band top, which frees 3.67 eV. The atoms then move, by 4.9 amu^½ Å in mass-weighted distance, and give 1.33 eV to phonons, so the emission peaks at 2.35 eV. Of that relaxation, 0.40 eV is the correction for the cell's size, mostly for the ions' polarisation beyond it. The motion and its forces are only those within the cell. By the forces that set off that motion, the phonons' mean energy is 41 meV, and so the Huang–Rhys factor is 32. That makes the band 0.55 eV wide at half its height in the cold, and 0.68 eV at 300 K. The two states' parabolas cross 1.0 eV up, which is the classical barrier to capture without light. Any error in HSE06's gap passes into these energies. Stiff modes rule the phonons' mean energy, so the Huang–Rhys factor is a lower bound. The hole is taken from its band's edge, though by this method it first traps itself in this crystal, by 0.50 eV, which would lower the zero-phonon line by as much. In our tests in GaN, this method's emission peaks were 0.15 to 0.9 eV too low.", "That near the conduction-band bottom, and at so high a charge, (−1/−2) may not lie in the gap at all, given the error of the correction for the cell's size.", "O₂ is taken as no richer than at 1000 K and 1 bar, and all else is at 0 K. With the Fermi level less than 3.67 eV above the valence-band top its energy is below zero, so it would form until it had pushed the Fermi level back.", "The level (−1/−2) lies inside r²SCAN's own conduction band, and would leave the gap if it moved with that edge to HSE06's. HSE06 often makes so wide a gap too narrow, by a few tenths of an eV or, in the widest, by over 2 eV, so levels may lie further from one edge or both than is given, and one just inside the true gap may be missed. The edges' error also passes into the formation energies of charged states, and of those with a shallow or localised carrier.", "The remaining notes are on the crystal's structure and ground state.", "The crystal lies 27 meV per atom above another structure of this formula, one from the Materials Project in space group Ia-3."]}, "run_times": {"this_property": ["Our DFT code, r²SCAN single point (15 atoms, 60 k-points): 9 s on 4 vCPUs (AMD EPYC).", "Our DFT code, HSE06 single point with band energies (15 atoms, 36 k-points, bands at 4 k-points): 94 s on 16 vCPUs (AMD EPYC).", "Our DFT code, r²SCAN single point with band energies (15 atoms, 108 k-points, bands at 4 k-points): 11 s on 4 vCPUs (AMD EPYC).", "Our DFT code, r²SCAN DFPT Γ-point phonons, permittivity and Born charges with their ground state (15 atoms, 60 k-points, 80-point k-mesh for the field's response in a reduced basis, 192-point k-mesh for the sum of the electric susceptibility): 12 min on 16 vCPUs (Intel Xeon).", "pydefect, finite-size charge corrections, 18 runs: 2 to 4 s each on 4 vCPUs (AMD EPYC), summing to 44 s.", "Its runs, timed or not, include those on the perfect crystal, and any on an element, but not those behind its hull of competing phases."]}}